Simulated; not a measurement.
{"formula": "RbUOBr4", "space_group": "C2/m", "property": "electric field gradients and quadrupole couplings", "method": {"name": "r²SCAN+rVV10", "program": "dft", "known_error": "In our tests on 74 crystals, none a known magnet or with a U, 83 quadrupole couplings lay typically 10% from the measured ones, but small ones can be far off, and in four salts with nearly degenerate d orbitals Fe's Mössbauer splittings were mostly 1.6 to 3 times too large."}, "notes": ["The gradients are for atoms at rest. Vzz is the tensor's principal value of largest size. A coupling is the size of eQVzz/h, for the isotope's tabulated quadrupole moment Q (Stone, IAEA, INDC(NDS)-0833, 2021). A site's number counts its element's sites in the structure's order.", "Spin–orbit coupling is left out, which can move the gradients at and beside U. In our tests it moved some heavy elements' by next to nothing, and Bi's in Bi₂Se₃ by over half.", "The gradients are those of the magnetic state, whose order, uneven filling of the orbitals or slight distortion can give a site a gradient or an asymmetry that the structure's symmetry forbids. Where it makes a site's atoms differ, the largest is given. An NQR line leaves out the hyperfine field of that order, which would split it.", "The remaining notes are on the crystal's structure and ground state.", "A partly filled 5f shell has several states in r²SCAN, and a calculation can end in one that is up to 0.1 eV per atom above the lowest, with another gap and another ranking of the magnetic orders.", "The ground state's moments on uranium are the spins alone, without the orbital moments that spin–orbit coupling brings. The real moments on uranium, and their order, may be quite different, or they may vanish.", "r²SCAN puts the filled 5f levels of uranium too high and the empty ones too low, so the real gap may be much wider than r²SCAN's, as it was by 1.5 to 2 eV in our tests of three dioxides.", "With spin–orbit coupling a gap in r²SCAN+rVV10 is usually too narrow, so it needn't be nearer the real one than the gap without.", "r²SCAN+rVV10 can choose the wrong magnetic order, or give one to a crystal that really has none."], "values": {"sites": {"Rb": {"Vzz_1e21_V_per_m2": 1.76, "asymmetry": 0.51, "isotope": "87Rb", "quadrupole_coupling_size_MHz": 5.68, "highest_NQR_line_MHz": 2.96}, "U": {"Vzz_1e21_V_per_m2": null}, "O": {"Vzz_1e21_V_per_m2": 2.41, "asymmetry": 0.2, "isotope": "17O", "quadrupole_coupling_size_MHz": 1.49, "highest_NQR_line_MHz": 0.445}, "Br1": {"Vzz_1e21_V_per_m2": 11.1, "asymmetry": 0.58, "Vzz_axis": "towards a neighbouring U", "isotope": "79Br", "quadrupole_coupling_size_MHz": 83.2, "highest_NQR_line_MHz": 43.9}, "Br2": {"Vzz_1e21_V_per_m2": 11.0, "asymmetry": 0.59, "Vzz_axis": "towards a neighbouring U", "isotope": "79Br", "quadrupole_coupling_size_MHz": 82.2, "highest_NQR_line_MHz": 43.4}}}, "structure": {"cell": {"a": 13.442, "b": 4.124, "c": 8.132, "beta": 108.06}, "sites": [["Rb", "2a", 0, 0, 0], ["U", "2d", 0, 0.5, 0.5], ["O", "2c", 0, 0, 0.5], ["Br", "4i", 0.3499, 0, 0.1824], ["Br", "4i", 0.3541, 0, 0.6699]], "relaxed_in": "r²SCAN+rVV10", "starting_structure": "a guess, made by putting other elements into another crystal's structure, and relaxing or resizing it with learned potentials"}, "ground_state": {"method": "r²SCAN+rVV10", "program": "dft", "energy_above_hull_meV_per_atom": 0, "magnetic_order": "antiferromagnetic"}, "notes_on_the_results": {"notes": ["In 10²¹ V/m², Vzz comes out as −40.4 (asymmetry 0.28) at U. That isn't given as a value, since the f shell may be partly filled, and this calculation can't be relied on for which of its orbitals are filled.", "By Löwdin's projections, Br1's p orbital along the axis of Vzz holds 1.68 electrons, and the two across it 1.83 each on average; Br2's p orbital along the axis of Vzz holds 1.68 electrons, and the two across it 1.83 each on average. These counts move charge from anions to cations, so they compare only between sites with like neighbours, and to about 0.03 electron. In our tests an imbalance of under 0.2 electron followed the gradient poorly."]}, "run_times": {"this_property": ["r²SCAN+rVV10 single point with electric field gradients (14 atoms, 120 k-points, spin-polarised): 1.8 min on 16 vCPUs (Intel Xeon).", "r²SCAN+rVV10 single point (14 atoms, 120 k-points, spin-polarised): 2.0 min on 16 vCPUs (Intel Xeon).", "Together these used 61 vCPU-minutes."]}}